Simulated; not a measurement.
{"formula": "ScNbIr2Sb2", "space_group": "Pmn2_1", "property": "elastic stiffness", "method": {"name": "r²SCAN, from the stresses under strains of about 1% with the atoms relaxed, at 0 K", "program": "dft", "known_error": "In our tests of r²SCAN on semiconductors and insulators without moments, the bulk modulus was typically 6% from the measured one (167 crystals), and the shear modulus 4%, mostly too high (57)."}, "notes": ["The constants are the independent ones, in Voigt's notation, with x along a and y in the plane of a and b.", "The first three moduli are a polycrystal's, as Hill's means of Reuss's and Voigt's bounds, and they give the sound speeds and the Debye temperature. The hydrostatic bulk modulus is a single crystal's, in the limit of zero pressure. The minimum conductivity is Cahill's estimate of what vibrations alone would carry in the same solid fully disordered, at high temperature, and isn't the crystal's.", "An elastically stable crystal can still have unstable vibrations.", "The values leave out spin–orbit coupling."], "caution": "The crystal's structure or ground state is in some doubt; see the notes after the results.", "values": {"bulk_modulus_GPa": 160, "shear_modulus_GPa": 73.6, "young_modulus_GPa": 191, "poisson_ratio": 0.3, "elastically_stable": true, "elastic_constants_GPa": {"C11": 262, "C12": 103, "C13": 115, "C22": 258, "C23": 114, "C33": 252, "C44": 78.9, "C55": 77.6, "C66": 66.5}, "density_g_per_cm3": 10.4, "hydrostatic_bulk_modulus_GPa": 160, "bulk_modulus_bounds_GPa": [160, 160], "shear_modulus_bounds_GPa": [73.4, 73.8], "universal_anisotropy_index": 0.03, "bulk_over_shear_modulus": 2.17, "young_moduli_along_x_y_z_GPa": [197, 194, 179], "linear_compressibilities_along_x_y_z_per_TPa": [2.06, 2.15, 2.05], "longitudinal_sound_speed_km_per_s": 4.97, "transverse_sound_speed_km_per_s": 2.66, "mean_sound_speed_km_per_s": 2.97, "debye_temperature_K": 324, "minimum_lattice_thermal_conductivity_W_per_m_K": 0.77}, "structure": {"cell": {"a": 4.424, "b": 8.835, "c": 6.245}, "sites": [["Sc", "2a", 0, 0.1246, 0], ["Nb", "2a", 0, 0.6238, 0.0133], ["Ir", "2a", 0, 0.3851, 0.2717], ["Ir", "2a", 0, 0.8622, 0.2421], ["Sb", "2a", 0, 0.1197, 0.4971], ["Sb", "2a", 0, 0.6308, 0.5179]], "relaxed_in": "r²SCAN", "starting_structure": "a calculated one from the Open Quantum Materials Database"}, "ground_state": {"method": "r²SCAN", "program": "dft", "energy_above_hull_meV_per_atom": 0, "magnetic_order": "none"}, "notes_on_the_results": {"notes": ["The remaining notes are on the crystal's structure and ground state.", "Without spin–orbit coupling, a narrow gap in r²SCAN of a compound of Sb, Te, Hg or Tl can be too wide as well as too narrow."]}, "run_times": {"this_property": ["r²SCAN relaxation in a fixed cell for the elastic constants, 6 runs (12 atoms, 210 k-points): from 37 s to 50 s (both of those: 5 steps) on 16 vCPUs (AMD EPYC), summing to 4.4 min."]}}